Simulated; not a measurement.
{"formula": "CsRb2ScCl6", "space_group": "P2_1/c", "property": "band gap", "method": {"name": "HSE06, without phonons or spin–orbit coupling, but for the values that name the coupling", "program": "dft"}, "notes": ["HSE06's band edges were sought on its k-mesh, at points where the ground state's bands lie at or near their edges, and where its own levels pointed to a narrower gap. So a place that symmetry doesn't fix is usually taken from those bands, and is only rough.", "Coordinates of k are in the reciprocal axes of the conventional cell."], "structure": {"cell": {"a": 7.499, "b": 8.253, "c": 13.393, "beta": 128.03}, "sites": [["Cs", "2a", 0, 0, 0], ["Rb", "4e", 0.2752, 0.0767, 0.7414], ["Sc", "2d", 0.5, 0, 0.5], ["Cl", "4e", 0.1478, 0.0732, 0.2876], ["Cl", "4e", 0.2731, 0.6578, 0.045], ["Cl", "4e", 0.4512, 0.2493, 0.0884]], "relaxed_in": "r²SCAN+rVV10", "starting_structure": "a calculated one from the Alexandria database"}, "values": {"band_gap_eV": 5.67, "gap_type": "indirect", "valence_top_at": "zone-boundary point k = (0.5, 0, −1)", "conduction_bottom_at": "Γ", "least_direct_gap_eV": 5.77, "least_direct_gap_at": "near k = (0.13, 0, 0.2)", "band_gap_with_spin_orbit_eV": 5.67}, "ground_state": {"method": "r²SCAN+rVV10", "program": "dft", "energy_above_hull_meV_per_atom": 42, "band_gap_eV": 4.5, "magnetic_order": "none"}, "notes_on_the_results": {"notes": ["Spin–orbit coupling doesn't change the gap in r²SCAN on this structure, and so is taken not to change HSE06's."], "on_the_method": {"known_error": "In our tests on ten ionic halides to which it gave 4 to 6 eV, HSE06 was 1.1 to 2.6 eV narrower than the measured band gap."}}, "run_times": {"this_property": ["HSE06 single point with band energies (20 atoms, 12 k-points, bands at 9 k-points): 30 s on 32 vCPUs (Intel Xeon).", "r²SCAN single point (20 atoms, 18 k-points): 24 s on 4 vCPUs (Intel Xeon).", "r²SCAN single point (20 atoms, 60 k-points): 19 s on 16 vCPUs (Intel Xeon).", "r²SCAN single point with band energies, 2 runs (20 atoms, 18 k-points): 18 s (bands at 69 k-points) and 23 s (bands at 45 k-points) on 16 vCPUs (Intel Xeon).", "r²SCAN+SOC single point with band energies (20 atoms, 18 k-points, with a search for the band edges over many further k-points): 31 s on 16 vCPUs (Intel Xeon).", "Together these used 42 vCPU-minutes.", "Of these, the runs added for a study of the band edges with spin–orbit coupling (methods run: r²SCAN, r²SCAN+SOC) used 26 vCPU-minutes.", "A calculation may also rest on runs that weren't added for it."]}}